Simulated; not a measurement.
{"formula": "ZnSb2O6", "space_group": "P4_2/mnm", "property": "the gap in a hybrid made for molecules, with unscreened exchange at long range", "method": {"name": "a long-range corrected hybrid, starting from the crystal as relaxed in r²SCAN", "program": "dft", "settings": {"hybrid": "CAM-B3LYP"}, "run_in": "CAM-B3LYP", "as_run": ["The DFT code calculated the crystal as relaxed in r²SCAN, with no atom moved, in CAM-B3LYP, which has 19% exact exchange at short range and 65% at long range, with parameters fitted to molecules."], "in_general": "CAM-B3LYP (Yanai et al., 2004) and LC-ωPBE (Vydrov and Scuseria, 2006) lack a crystal's screening. Spin–orbit coupling and zero-point motion are left out. Allowing for those, in our tests CAM-B3LYP's gaps were 1 to 3 eV too wide in semiconductors and main-group oxides, and LC-ωPBE's 4 to 5, reaching 5 and 7 with partly filled d shells. CAM-B3LYP was within about 1 eV in alkali halides and alkaline-earth fluorides. The DFT code gives the levels and the moments. Our own scripts find the band edges, taking levels between the k-mesh's points from a like hybrid of shorter range."}, "notes": ["The DFT code calculated the crystal as relaxed in r²SCAN, with no atom moved, in CAM-B3LYP, which has 19% exact exchange at short range and 65% at long range, with parameters fitted to molecules."], "structure": {"cell": {"a": 4.682, "c": 9.294}, "sites": [["Zn", "2a", 0, 0, 0], ["Sb", "4e", 0, 0, 0.3322], ["O", "4f", 0.3111, 0.3111, 0], ["O", "8j", 0.3007, 0.3007, 0.3267]], "relaxed_in": "r²SCAN", "starting_structure": "a measured one from the Crystallography Open Database"}, "values": {"band_gap_by_CAM-B3LYP_in_eV": 5.82}, "notes_on_the_results": {"notes": ["Band gap (CAM-B3LYP): 5.82 eV, indirect, from a point near k = (0.43, 0, 0) to Γ. The least direct gap is 5.85 eV, at Γ. r²SCAN's own gap is 1.65 eV, and its least direct gap is 1.67 eV. Here k is in the reciprocal axes of the conventional cell."]}, "run_times": {"this_calculation": ["CAM-B3LYP single point (18 atoms, 75 k-points): 44 s on 16 vCPUs (Intel Xeon).", "The DFT code, double-range-separated hybrid single point with band energies (18 atoms, 75 k-points, bands at 6 k-points): 2.0 min on 16 vCPUs (Intel Xeon).", "Together these used 45 vCPU-minutes."]}}